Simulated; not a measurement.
{"formula": "ScOsGe", "space_group": "P-62m", "property": "electron–phonon coupling and superconductivity", "method": {"name": "Harmonic phonons and their coupling to the electrons by linear response in PBEsol, with spin–orbit coupling, and then the isotropic Eliashberg equations, with an assumed μ* of 0.13, the conventional value (arXiv:cond-mat/9604124), which we take at the phonons' root mean square energy", "program": "dft", "known_error": "In our tests on 11 heavy superconductors it gave 0.4 to 3.4 times the measured transition temperatures, and typically 0.8 times."}, "notes": ["The mesh of phonons stands for a supercell 14 Å wide. The electrons' smearing of 0.4 eV, with which the phonons were calculated, can hide a weak charge-density wave. For the sums over the Fermi surface, the phonons and their coupling were interpolated onto a much denser mesh.", "A transition temperature of zero means that none was found down to 0.1 K.", "Our own script gets the gap at 0 K, which is Δ and not 2Δ, from the isotropic transition by Mitrović's fit, the coherence length from that gap, and the penetration depth from λ and the plasma energy, as means over directions for a crystal without defects.", "It's in PBEsol since we don't run r²SCAN's linear response with spin–orbit coupling."], "caution": "Some of these results are doubtful; see the notes after them.", "structure": {"cell": {"a": 6.966, "c": 3.44}, "sites": [["Sc", "3f", 0.4011, 0, 0], ["Os", "3g", 0.7449, 0, 0.5], ["Ge", "1a", 0, 0, 0], ["Ge", "2d", "1/3", "2/3", 0.5]], "relaxed_in": "r²SCAN", "starting_structure": "a calculated one from the Materials Project"}, "values": {"electron_phonon_coupling_lambda": 0.37, "lambda_by_the_element_that_moves": {"Sc": 0.1, "Os": 0.16, "Ge": 0.11}, "three_lowest_branches_share_of_lambda_percent": 26, "most_strongly_coupled_share_of_the_zone_that_gives_half_of_lambda_percent": 39, "superconducting_temperature_K": 0.16, "superconducting_temperature_at_other_mu_star_K": {"0.10": 0.44, "0.16": 0}, "superconducting_temperature_anisotropic_K": 0.34, "superconducting_temperature_by_mcmillans_formula_K": 0.18, "superconducting_temperature_by_allen_and_dynes_formula_K": 0.19, "superconducting_gap_meV": 0.024, "london_penetration_depth_nm": 95, "coherence_length_nm": 2200, "sommerfeld_coefficient_with_phonon_enhancement_mJ_per_K2_per_mol_of_formula_units": 2.9, "states_of_both_spins_at_fermi_level_per_eV_per_atom": 0.3, "plasma_energy_eV": 2.4, "root_mean_square_fermi_speed_1e6_m_per_s": 0.34, "coupling_weighted_logarithmic_mean_phonon_energy_meV": 17, "coupling_weighted_root_mean_square_phonon_energy_meV": 21, "lambda_times_mean_square_phonon_energy_meV2": 160, "phonon_energy_below_which_half_of_lambda_lies_meV": 16, "highest_phonon_energy_meV": 42}, "ground_state": {"method": "r²SCAN", "program": "dft", "energy_above_hull_meV_per_atom": 0, "magnetic_order": "none"}, "notes_on_the_results": {"notes": ["The values aren't for the structure given, but for the one to which it relaxes again in PBEsol without spin–orbit coupling, where its volume is 1.8% smaller.", "The anisotropic transition temperature is from equations that let the gap vary over the Fermi surface, and follow the density of states away from the Fermi level. At a quarter of that temperature, the middle 90% of the states at the Fermi level have gaps of 0.013 to 0.059 meV, a spread of 108% of their mean. With a transition under 1 K, that spread is unsure, and isn't among the values.", "With an eighth of the points on the mesh for the Fermi surface, λ comes out 3% lower, and the transition within 0.1 K. The full mesh's density of states is within 3% of the converged one. The phonons' own mesh wasn't refined."]}, "run_times": {"this_property": ["PBEsol single point, 2 runs (9 atoms): 6 s (112 k-points) and 13 s (735 k-points) on 4 vCPUs (AMD EPYC).", "PBEsol relaxation (9 atoms, 297 k-points, 7 steps): 22 s on 4 vCPUs (AMD EPYC).", "PBEsol+SOC DFPT electron–phonon coupling with its ground state, Boltzmann resistivity and Eliashberg equations (9 atoms, 128 k-points, 16-point q-mesh, 3,456-point fine k- and q-mesh): 22 min on 60 vCPUs (Intel Xeon).", "Together these used 22 vCPU-hours."]}}